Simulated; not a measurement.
{"formula": "KAsF6", "space_group": "R-3", "property": "Seebeck coefficient against doping and temperature", "of": {"carriers": "electrons"}, "method": {"name": "Boltzmann equation at a constant relaxation time, on HSE06's bands with spin–orbit coupling, as our own script fitted them to its levels and r²SCAN's", "program": "The DFT code and BoltzTraP2 26.3.1", "known_error": "In our only tests with gaps over 1 eV in r²SCAN, on three oxides and TiCoSb, whose gaps reach 2.2 eV, it fell short of all 14 measured coefficients, typically by a third."}, "notes": ["BoltzTraP2 interpolated the bands from 87 k-points that symmetry leaves distinct, and misses further points near the edges by about 1 meV.", "Each mass is that of one parabolic band with as many electrons and the same conductivity or Seebeck coefficient.", "The values without an axis are for grains of all orientations side by side.", "While one sign of carrier conducts, the coefficient depends on how the relaxation time changes with energy, and not on its length. The second set of values has scattering in proportion to the density of states, which in doped crystals missed measurements by more, nearly always falling short, and sometimes had the wrong sign.", "The highest power factor is sought among the dopings of 10¹⁷ to 10²¹ per cm³ that give the coefficient the carriers' own sign, and leave the Fermi level within 0.5 eV of the gap.", "Doping only moves the Fermi level in the static crystal's bands, which is crude at 10²¹ per cm³. Phonon drag and polarons are left out, and whether the crystal can be so doped or so heated isn't calculated.", "The remaining notes are on the crystal's structure and ground state.", "The gap of a halide in r²SCAN is typically 25 to 35% too narrow, by our tests."], "values": {"net_doping_per_cm3": [1e+18, 1e+19, 1e+20, 1e+21], "seebeck_coefficient_microvolt_per_K": {"300 K": [-468, -274, -106, -26], "600 K": [-560, -362, -177, -51], "900 K": [-613, -416, -224, -74]}, "seebeck_coefficient_with_scattering_by_density_of_states_microvolt_per_K": {"300 K": [-417, -226, -72, -7], "600 K": [-507, -311, -130, -15], "900 K": [-558, -360, -171, -26]}, "seebeck_coefficient_by_axis_microvolt_per_K": {"a": {"300 K": [-468, -274, -106, -26], "600 K": [-559, -362, -176, -51], "900 K": [-613, -415, -224, -74]}, "c": {"300 K": [-469, -274, -107, -26], "600 K": [-560, -363, -178, -52], "900 K": [-614, -417, -226, -75]}}, "conductivity_over_relaxation_time_1e18_per_ohm_m_s": {"300 K": [0.033, 0.33, 3.2, 25], "600 K": [0.031, 0.31, 3.0, 24], "900 K": [0.03, 0.29, 2.9, 23]}, "conductivity_over_relaxation_time_by_axis_1e18_per_ohm_m_s": {"a": {"300 K": [0.033, 0.33, 3.2, 24], "600 K": [0.031, 0.31, 3.0, 24], "900 K": [0.029, 0.29, 2.9, 23]}, "c": {"300 K": [0.033, 0.33, 3.2, 25], "600 K": [0.032, 0.32, 3.1, 25], "900 K": [0.03, 0.3, 2.9, 23]}}, "fermi_level_above_the_conduction_band_bottom_eV": {"300 K": [-0.08, -0.01, 0.09, 0.38], "600 K": [-0.21, -0.09, 0.06, 0.37], "900 K": [-0.36, -0.18, 0.02, 0.35]}, "conductivity_mass_in_electron_masses": {"300 K": [0.85, 0.85, 0.89, 1.1], "600 K": [0.9, 0.9, 0.93, 1.2], "900 K": [0.95, 0.96, 0.98, 1.2]}, "seebeck_mass_in_electron_masses": {"300 K": [0.82, 0.82, 0.83, 0.86], "600 K": [0.83, 0.84, 0.84, 0.86], "900 K": [0.84, 0.85, 0.85, 0.85]}, "highest_power_factor_over_relaxation_time_1e10_W_per_m_K2_s": {"300 K": 3.7, "600 K": 9.9, "900 K": 17}, "doping_at_that_power_factor_per_cm3": {"300 K": 6e+19, "600 K": 2e+20, "900 K": 3e+20}, "seebeck_coefficient_at_that_power_factor_microvolt_per_K": {"300 K": -137, "600 K": -139, "900 K": -148}, "gap_of_these_bands_eV": 8.15}, "structure": {"cell": {"a": 7.303, "c": 7.17}, "sites": [["K", "3a", 0, 0, 0], ["As", "3b", 0, 0, 0.5], ["F", "18f", 0.0682, 0.2181, 0.6421]], "relaxed_in": "r²SCAN", "starting_structure": "a measured one from the Crystallography Open Database"}, "ground_state": {"method": "r²SCAN", "program": "dft", "energy_above_hull_meV_per_atom": 0, "magnetic_order": "none"}, "notes_on_the_results": {"notes": ["The bands are r²SCAN's, corrected by a fit to HSE06's own levels at 57 k-points. Near the edges the fit misses a point that is left out of it by about 2 meV, on average.", "The bands have a gap of 8.15 eV, against a gap of 6.55 eV in r²SCAN with spin–orbit coupling.", "Within 0.3 eV of their bottom, the conduction bands have minima at Γ (one valley)."]}, "run_times": {"this_property": ["r²SCAN+SOC single point with band energies, 2 runs (8 atoms, 100 k-points): 9 s (bands at 59 k-points) and 9 s (bands at 48 k-points) on 16 vCPUs (AMD EPYC).", "r²SCAN+SOC single point with band energies (8 atoms, 100 k-points, bands at 12 k-points): 19 s on 4 vCPUs (Intel Xeon).", "Gaussian-process model of a hybrid's correction to the bands, 3 runs: 1 to 2 s each on 4 vCPUs (Intel Xeon), summing to 5 s.", "HSE06+SOC single point with band energies, 2 runs (8 atoms, 54 k-points, light settings): 32 s (bands at 20 k-points) and 51 s (bands at 25 k-points) on 16 vCPUs (AMD EPYC).", "BoltzTraP2, band interpolation and Boltzmann transport (8 atoms, 10 bands, 87 irreducible k-points): 7 s on 4 vCPUs (Intel Xeon).", "BoltzTraP2, band interpolation and search for valleys (8 atoms, 10 bands, 87 irreducible k-points): 3 s on 4 vCPUs (Intel Xeon).", "Together these used 29 vCPU-minutes."]}}